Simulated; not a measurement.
{"material": "amorphous Mo₇₀Co₃₀", "nominal_atomic_percent": {"Co": 30.0, "Mo": 70.0}, "how_its_cells_were_made": "The learned potential PET-OMat-S 1.0 cooled 6 melts of about 100 atoms (starting temperature 1900 to 2100 K) at 15 to 17 K/ps, with its pressure corrected to DFT's, to 45% of their starting temperature, and then to 300 K in a few ps. VASP, in r²SCAN at one k-point, with collinear spin from a ferromagnetic start, then relaxed each glass's atoms and volume at 0 K. So fast a quench leaves more disorder than a real glass has, and the composition may really crystallise or unmix.", "cell": "Number 1 of 6. One cell's values scatter about the glass's.", "atoms_in_the_cell": {"Co": 30, "Mo": 70}, "structure": {"method": "A learned potential's quench, relaxed in r²SCAN by VASP.", "cubic_cell_side_angstrom": 11.279, "positions_angstrom": {"Co": [[10.99, 11.27, 0.21], [5.82, 9.06, 0.49], [9.2, 10.96, 7.78], [8.8, 5.86, 5.06], [5.49, 10.46, 4.83], [3.94, 7.19, 0.89], [9.94, 2.2, 8.38], [4.29, 3.4, 8.51], [0.8, 5.34, 10.3], [7.62, 1.45, 7.76], [1.19, 8.52, 3.08], [3.35, 0.62, 4.65], [7.24, 8.32, 4.81], [0.57, 8.96, 0.73], [9.06, 0.83, 1.36], [7.15, 1.6, 2.73], [3.78, 2.82, 10.81], [6.78, 6.02, 6.13], [6.75, 4.18, 1.92], [5.31, 1.81, 4.3], [4.28, 5.64, 6.09], [4.96, 7.08, 10.12], [2.01, 10.31, 10.62], [4.36, 9.94, 7.18], [5.88, 4.36, 10.69], [9.21, 10.37, 5.22], [3.72, 7.39, 7.89], [7.68, 2.54, 0.15], [1.79, 3.79, 0.5], [10.43, 7.58, 1.84]], "Mo": [[2.05, 9.43, 8.15], [8.75, 8.82, 8.91], [2.05, 4.89, 5.33], [10.31, 10.23, 2.48], [8.0, 8.12, 2.16], [7.35, 7.37, 10.43], [11.05, 9.55, 9.76], [5.89, 1.86, 9.6], [9.6, 1.41, 3.89], [2.19, 5.43, 7.87], [10.91, 5.88, 6.29], [4.1, 4.73, 1.51], [10.51, 2.71, 10.89], [1.77, 1.4, 11.19], [0.19, 1.89, 2.08], [11.21, 7.21, 8.34], [8.82, 0.71, 10.04], [7.92, 3.5, 9.13], [3.08, 9.15, 1.4], [7.66, 10.4, 3.27], [0.41, 0.6, 8.9], [6.25, 7.98, 7.88], [2.03, 7.67, 10.16], [1.71, 3.01, 9.1], [10.11, 7.0, 10.76], [5.2, 0.94, 6.87], [8.92, 7.95, 6.59], [1.57, 7.86, 5.72], [10.9, 4.83, 1.33], [5.52, 5.5, 8.39], [4.21, 0.15, 0.13], [6.84, 0.11, 0.61], [6.2, 3.52, 6.59], [6.19, 6.37, 1.09], [3.31, 5.25, 10.27], [8.36, 5.87, 8.16], [0.61, 3.18, 6.81], [8.49, 5.0, 11.21], [3.44, 2.84, 6.34], [3.43, 0.71, 8.94], [6.11, 6.11, 3.73], [3.25, 6.77, 3.52], [10.54, 3.86, 4.32], [1.59, 6.55, 1.23], [4.82, 8.0, 5.66], [3.08, 9.51, 4.39], [5.36, 8.47, 2.96], [9.01, 3.24, 2.06], [7.44, 3.65, 4.33], [6.53, 10.59, 9.33], [5.44, 2.37, 1.19], [7.47, 1.14, 5.36], [8.82, 9.6, 0.22], [10.08, 8.26, 4.34], [3.22, 2.04, 2.37], [7.05, 10.13, 6.69], [1.77, 4.24, 2.9], [4.48, 4.04, 3.97], [1.38, 2.06, 4.42], [10.51, 1.07, 6.22], [8.73, 5.8, 2.7], [10.54, 4.56, 8.77], [9.01, 3.58, 6.48], [0.29, 6.27, 3.69], [0.6, 10.64, 4.58], [11.08, 9.55, 6.9], [4.23, 9.27, 9.7], [4.81, 11.09, 2.58], [1.72, 11.1, 2.15], [2.04, 0.38, 6.76]]}}, "density": {"method": "The volume that VASP's r²SCAN gave after the learned potential's quench.", "known_error": "Against 31 measured amorphous metals it was 3% high on average, and its root-mean-square error in a change was 9%.", "g_per_cm3": 9.82}}